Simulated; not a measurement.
{"formula": "Cs3Li2SnI9", "space_group": "P-3m1", "property": "relaxed structure and formation energy", "method": {"name": "r²SCAN+rVV10", "program": "dft"}, "notes": ["A learned potential took the relaxation's first steps, and DFT finished it. No distortion of lower symmetry was looked for, except any that an order of spins or orbitals brings, so the crystal may be unstable against one.", "The values with spin–orbit coupling rest on a further run, with no atom moved. All the others leave it out.", "The hull is built from a list of measured and predicted phases of these elements, in the same method. Most of those were relaxed by a learned potential and then loosely by DFT, which in a few left the potential's cell as it was.", "A label such as Cs1 counts that element's sites, in the structure's order.", "The formation energy is relative to bcc Cs, bcc Li, grey Sn and solid I₂.", "Our list of phases has no other structure of this formula, so none was compared.", "Its two gaps alone don't show whether spin–orbit coupling has inverted the bands."], "caution": "Some of these results are doubtful; see the notes after them.", "values": {"formation_energy_eV_per_atom": -1.212, "energy_above_hull_meV_per_atom": 41, "cohesive_energy_eV_per_atom": 2.69, "band_gap_eV": 0.15, "gap_is_direct": false, "least_direct_gap_eV": 0.24, "density_g_per_cm3": 4.51, "volume_Å3_per_atom": 41.09, "magnetic_order": "none", "formation_energy_with_spin_orbit_eV_per_atom": -1.204, "band_gap_with_spin_orbit_eV": 0.08, "least_direct_gap_with_spin_orbit_eV": 0.16, "dimensions_of_bonding": 3, "is_polar": false, "nearest_neighbours_Å": {"Li–I": 2.65, "Sn–I": 2.88, "Cs–I": 4.04}, "neighbours": {"Cs1": "12 I (6 at 4.17 and 6 at 4.18 Å) [CsI₁₂ cuboctahedron]", "Cs2": "12 I (3 at 4.04, 6 at 4.19 and 3 at 4.29 Å) [CsI₁₂ cuboctahedron]", "Li": "6 I (3 at 2.65 and 3 at 3.41 Å) [LiI₆ octahedron, uneven bonds, angles 78 to 104°]", "Sn": "6 I at 2.88 Å [SnI₆ octahedron]", "I1": "2 Li at 2.65 Å (180° apart) and 4 Cs (2 at 4.04 and 2 at 4.18 Å)", "I2": "1 Sn at 2.88 Å, 1 Li at 3.41 Å and 4 Cs (1 at 4.17, 2 at 4.19 and 1 at 4.29 Å)"}, "lowest_mixture_of_other_formulas": [{"formula": "Cs2SnI6", "space_group": "Fm-3m", "share_of_atoms": 0.6, "formation_energy_eV_per_atom": -1.08, "structure_is_from": "the Materials Project"}, {"formula": "Cs3Li2I5", "space_group": "C2/m", "share_of_atoms": 0.222, "formation_energy_eV_per_atom": -1.628, "structure_is_from": "the Materials Project"}, {"formula": "LiI", "space_group": "Fm-3m", "share_of_atoms": 0.178, "formation_energy_eV_per_atom": -1.365, "structure_is_from": "the Materials Project"}], "energy_above_that_mixture_meV_per_atom": 41}, "structure": {"cell": {"a": 8.36, "c": 10.184}, "sites": [["Cs", "1a", 0, 0, 0], ["Cs", "2d", "1/3", "2/3", 0.318], ["Li", "2d", "1/3", "2/3", 0.8934], ["Sn", "1b", 0, 0, 0.5], ["I", "3e", 0.5, 0, 0], ["I", "6i", 0.1626, 0.8374, 0.6624]], "relaxed_in": "r²SCAN+rVV10", "before_relaxation": {"source": "a calculated one from the Alexandria database", "space_group": "P-3m1", "cell": {"a": 8.627, "c": 10.544}, "sites": [["Cs", "1a", 0, 0, 0], ["Cs", "2d", "1/3", "2/3", 0.3181], ["Li", "2d", "1/3", "2/3", 0.9088], ["Sn", "1b", 0, 0, 0.5], ["I", "3e", 0.5, 0, 0], ["I", "6i", 0.1593, 0.8407, 0.6595]]}}, "notes_on_the_results": {"notes": ["With a gap as narrow as this crystal's, r²SCAN+rVV10 can put the wrong valley lowest, as it does in Ge.", "Through its 6 I, Li shares corners with 3 Li (Li–I–Li 180°) and 3 Sn. Through its 6 I, Sn shares corners with 6 Li. That count leaves out Cs.", "No moments survive from a start with parallel spins.", "The band gap is indirect, from A to Γ. The least direct gap lies at Γ.", "In r²SCAN+rVV10, a gap as narrow as this crystal's is often half the real one, or less."], "on_the_method": {"known_error": "On compounds with a large volume per atom in our tests, it missed measured formation enthalpies by 0.06 eV per atom and volumes by 1.7% on average. Its competing phases and elements may have used any of our builds. Put on one zero, their energies agreed within 0.13 meV per atom in nine of ten, but about one magnetic run in fifty ended in another state."}}, "run_times": {"relaxation_and_ground_state": ["The learned potential PET-MAD, first guess at the structure, which DFT may not use (15 atoms): 15 s on 4 vCPUs (Intel Xeon).", "r²SCAN+rVV10 single point, 4 runs (15 atoms, 18 k-points): from 8 s (light settings) to 13 s (spin-polarised, light settings) on 4 vCPUs (AMD EPYC), summing to 43 s.", "r²SCAN+rVV10 relaxation, 2 runs (15 atoms): 10 s (36 k-points, 9 steps) and 13 s (100 k-points, 2 steps) on 16 vCPUs.", "r²SCAN+rVV10 single point with band energies, 2 runs (15 atoms, 36 k-points): 8 s (bands at 14 k-points) and 23 s (bands at 54 k-points) on 16 vCPUs (Intel Xeon).", "r²SCAN+rVV10 single point with band energies (15 atoms, 36 k-points, bands at 6 k-points): 12 s on 4 vCPUs (AMD EPYC).", "r²SCAN+rVV10+SOC single point with band energies, 2 runs (15 atoms, 18 k-points): 12 s (with a search for the band edges over many further k-points) and 13 s (bands at 7 k-points) on 16 vCPUs (AMD EPYC).", "Together these used 26 vCPU-minutes."]}}